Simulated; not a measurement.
{"film": "NiAl", "face": "NiAl(110)", "precursor": "Ni(PF3)4", "co_reactants": ["Al(CH3)2Cl", "H2"], "about": "A calculated cycle of thermal atomic layer deposition (ALD), in growth on one face of the film itself, so it says nothing of nucleation on another material. Its values are calculated, and use a measurement only where they say so. The precursor and the process may never have been tried, and volatility wasn't calculated. * marks an adsorbed species, (g) a gas and (s) a solid. Formulas show which atoms are joined, and no multiple bonds.", "caveat": "In rev-vdW-DF2's tests of this slab with Cl, CO and an adatom, a finer k-mesh than the energies' moved an energy of adsorption by up to 0.02 eV (1.2%), a wider cell (where the site was the same) by 0.01 eV (1.1%), and more held layers by 0.04 eV (2.9%), where the percentages are of those energies' mean size.", "series": ["Thermal ALD on NiAl(110) with Al(CH3)2Cl and then H2, in which the metal's precursor changes", "Thermal ALD on NiAl(110) from Ni(PF3)4, in which the co-reactant changes", "Thermal ALD from Ni(PF3)4 and Al(CH3)2Cl and then H2, in which the film or its face changes"], "conditions": "Ni(PF3)4 at 10 Pa for 2 s, then Al(CH3)2Cl at 100 Pa for 10 s, then H2 at 100 Pa for 10 s, each followed by 5 s in vacuum. Single Al(CH3)2Cl units are in equilibrium with larger molecules, which are taken to land as such units with no barrier.", "method": {"slab": "The slab was cut from the crystal at rev-vdW-DF2's lattice (a = 2.881 Å), and is 6.2 Å thick, with its lowest 50% of atoms held and Al and Ni outermost. In rev-vdW-DF2 it had the lowest surface energy of 8 endings of 5 low-index faces that aren't polar, each in its smallest cell, at chemical potentials midway between those of the film's equilibria with its two neighbouring solids.", "dft": "Plane-wave PAW DFT in our DFT code. Each adsorbed fragment and each step was calculated alone on a slab about 11 to 14 Å wide. Learned potentials proposed poses and paths, and rev-vdW-DF2 gave the structures and the adsorbates' harmonic vibrations. r²SCAN+rVV10, optB88-vdW and RPBE are single points on those. optB88-vdW is close kin to rev-vdW-DF2, so their agreement shows little. RPBE has no dispersion, and can leave a molecule unbound on those structures, which acts as a false barrier to its landing, so its kinetics means little for bulky precursors.", "network": "The steps were listed by rule: the loss of each ligand, the scissions of small fragments, chosen transfers of H and of ligands, and the ways to volatile products. A step outside that list may be faster. A metal complex or silane that any of our cycles doses is taken only in the pose in which it lands, even where a step makes it on the face. Some have a form that is lower by 0.2 to about 2 eV, so such a step can be far too slow. No step here joins C* to C2*, which can matter. The co-reactant by itself runs on all this cycle's steps, which depend on the precursor's ligands, so its own deposit, and whether growth counts as self-limited, can differ greatly between cycles on one face.", "rates": "Harmonic transition-state theory, on the adsorbates' own modes less a saddle's lowest, with those under 50 cm⁻¹ raised to that, and ideal gases with their full entropy. There's no tunnelling, and equivalent paths count once. Diffusion and a molecule's landing in its adsorbed state are assumed to have no barrier. An atom joins or leaves a solid, with no barrier, as a bare adatom. On a flat face a lone one usually lies well above the solid, so the last ligand may leave more easily at a real step or island. A metal atom can also do so with one of the face's O, as at a kink, and in a further run with one halogen. Either can give etching, which may or may not be real. Where DFT's layers of a compound film's own elements, or of Al or Zn, gather into islands, atoms also pass straight between those and the solids, which can speed etching as well as growth, though a step's values are a lone adatom's. Other atoms first have to leave theirs.", "simulation": "Our own mean-field rate equations, with 15 sites a nm² and nothing fitted to measurements, ran from the clean face for up to 100 cycles. Residues can go on building up for thousands, so even a growth that isn't marked as still changing may later fall, or stop. By-products never return, one with a metal, Si or B but no C or H leaves no faster than its vapour pressure in that functional allows (where it isn't also a reactant, and the calculated solids and 100 Pa of O2 can make it up; RPBE's is often many powers of ten above the others', and can give false etching), and the face keeps its structure. In a cycle, residues stay on top and block the face, and a solid that their chemical potentials favour is only noted. The precursor was also run by itself, on the steps that all its cycles on this face share, and once more with its metal's carbides, nitrides, oxides and phosphides free to grow and one atomic layer of the film within reach. Any carbon of its own can also become graphite, with no barrier, in a third such run, and in no other. In those three its own O, and its N except on a nitride, are crowded as its other fragments are. No other solid has a surface of its own, so the model can miss the growth of an oxide that ends a real window. The cycles ended sooner only where they repeated exactly, or were very slow to integrate. Any others are marked as still changing if their deposit varied by over 5% plus 0.005 atoms a nm² in the last 30, unless they swing. A swing's mean can depend on the time steps. The metal and each calculated compound of the film's two elements can grow, with no barrier to nucleation or to mixing, though a bare metal atom reaches a compound only through its pure solid, and one atomic layer of the earlier film can react in each cycle, or in the whole of a reactant's run by itself. Many windows rest on that depth. Bare foreign adatoms that are under 1e-20 a site name no solid, unless the face also holds islands of them, or bare carbon chains.", "crowding": "A fragment's binding weakens as in DFT's layers of it, or of one with the same two or more atoms other than H, and steeply beyond the densest, which a small cell can make too sharp for a large ligand. Any other, and NH3, is raised by the layer's spreading pressure times its van der Waals footprint, and if it's volatile by at most its binding. Any attraction in DFT's layers is left out, unless single atoms gather into islands. A gas with a calculated vapour pressure counts as volatile above 1e-4 Pa, a sharp switch that can itself start or stop the growth. Only this cycle's own layers lend their curves, so another cycle on this face may crowd the same fragment differently. A molecule that may lie on top of the layer takes almost no room, so one that evaporates slowly can pile up past a layer. A metal complex's saddle is raised as its reactants are, and any other by the mean of its two sides. There are no hydrogen bonds between unlike species, so NH3 and H2O are hindered too much. In 5678 of our rev-vdW-DF2 calculations of a fragment or a saddle in a layer of another, made after this rule was chosen, the mean rise was 0.52 eV, and 0.80 eV by this rule, whose mean error was 0.50 eV (77% of the rises' mean size). 40% of those layers were of O, CO, Cl or F, and 75% on pure metals. A full layer can jam, since a step's products need their whole size in it, which can give a false lack of growth. Growth can be very sensitive to those sizes: making one residue 7% smaller cut one cycle's a hundredfold, and giving fragments that differ only in H their own sizes, in place of one, moved some onsets by over 200 K, in several functionals alike. The model also assumes that H crowds only H, that bare metal atoms crowd only each other, that a co-reactant's own O, N, halogen, Si, B, Al or Zn species crowd only each other (but for O beside a halide or oxide precursor), and that all the rest crowd each other. In DFT's layers those groups do crowd each other. The assumption stands in for a real layer's defects and for reactions on top of it, so the groups' amounts can add up to more than a real face holds. One further run has a single group."}, "checks_against_measurements": ["This model missed our pass mark against published processes (70% of each outcome right, and temperatures within 50 K, better than guessing their median and 75% in order). So did an earlier version, whose cases guided its changes. It ran at its own doses, on flat faces, and is fitted to no case, but wasn't built blind to any. Growth counted, self-limited or not, at any temperature that the paper tried, unless one foreign solid stayed favoured. The figures are rev-vdW-DF2's. Its new cases are too few for a pass. Of 6 processes that grew the metal, it grew it in 3, but all of those are just old cases with one more dose. In 6 that grew an oxide or a nitride, it grew no metal, but nothing else either. For 7 precursors, its temperatures of decomposition were a mean 219 K from the published ones (42% of the absolute temperature; +162 K with its sign), or 120 K (23%; +40 K) if their carbon can become graphite, against 85 K for guessing their median. Many of the published ones are only upper bounds, and one is disputed. On the old cases, which are no test of the changes, it grew the metal in 19 of the 24 that did (RPBE in 4, and rev-vdW-DF2 in 2 if every adsorbate crowds every other), and wrongly in 3 of the 11 that didn't. It was off by 78 K (16%; +58 K) in 18 lowest reported temperatures of growth, against 47 K for guessing, and by 267 K (50%; +255 K) in 8 of decomposition, or 126 K (24%; +37 K) with graphite, against 86 K. Temperatures outside 50 to 650 °C count as those ends, and without graphite 9 of the 15 precursors didn't decompose below 650 °C. Most of the processes that grew the metal burn the ligands of Ru, Rh or Ir, and none confirms the model's growth from a chloride, or of a silicide or an aluminide.", "Against the tabulated enthalpies of 26 whole reactions of 12 precursors (halides, carbonyls and RuO₄), for each molecule of precursor, the mean absolute error was 1.57 eV (47% of the mean size) in rev-vdW-DF2, 1.59 (47%) in r²SCAN+rVV10, 1.94 (57%) in optB88-vdW and 1.76 (52%) in RPBE. Every one was too far uphill in every method, so the methods' spread doesn't show this error. VASP repeated three of them in all but RPBE, and was a further 0.05 to 0.36 eV uphill (2% to 13% of the error). In rev-vdW-DF2, 93 differences between them of over 0.3 eV (5.1 on average) were 15% off, and 95% had the right sign. So rev-vdW-DF2 missed our pass mark (0.5 eV and 15%). For 3 that burn two precursors' ligands, the mean absolute error was 5.53 eV (8.9% of the mean size) in rev-vdW-DF2, 4.46 (7.1%) in r²SCAN+rVV10, 5.67 (9.1%) in optB88-vdW and 4.88 (7.8%) in RPBE. So rev-vdW-DF2 missed our pass mark (the same).", "Against 15 barriers of small molecules on Ru, Rh, Ir and NiAl, derived from measurements (three are those of functionals that match molecular beams, one of them RPBE), the mean absolute error was 0.41 eV (46% of the mean size) in rev-vdW-DF2, 0.50 (55%) in r²SCAN+rVV10, 0.35 (39%) in optB88-vdW and 0.16 (18%) in RPBE. On average rev-vdW-DF2 put the 7 from the gas 0.56 eV (77%) too low, the 5 splittings on the surface 0.29 eV (31%) too low and the 3 recombinations 0.28 eV (22%) too high. In rev-vdW-DF2, 29 differences between them of over 0.2 eV (0.87 on average) were 58% off, and 86% had the right sign. So rev-vdW-DF2 missed our pass mark (0.2 eV and 25%, with differences under 50% off and 85% right in sign). RPBE met it. Trends between faces are barely tested. No measured case had a halogen, a precursor or a large ligand, or was on Mo or a silicide.", "Against 9 binding energies of H, O and small molecules on Ru, Rh and Ir, derived from measurements, the mean absolute error was 0.33 eV (29% of the mean size) in rev-vdW-DF2, 0.49 (43%) in r²SCAN+rVV10, 0.33 (29%) in optB88-vdW and 0.29 (25%) in RPBE. In rev-vdW-DF2, all of them were too strong. RPBE's error is mostly that of NH₃ and two alkanes, which it binds too weakly or not at all. In rev-vdW-DF2, 7 differences between them of over 0.2 eV (0.61 on average) were 25% off, and 100% had the right sign. So rev-vdW-DF2 missed our pass mark (0.2 eV and 25%, with differences under 50% off and 85% right in sign). Trends between faces are barely tested. No measured case had a halogen, a precursor or a large ligand, or was on Mo or a compound."], "this_network": {"fragments": 70, "steps": {"with a saddle": 89, "with no saddle on their lowest proposed path": 5, "dropped, since a fragment of theirs falls apart by itself": 2}, "layers": 15}, "how_steps_are_given": "Each functional's list is the reaction energy and the barrier (electronic, in eV), and log10 of the rate constant per second at 200, 300 and 400 °C. All are for the bare face, and count from reactants that lie apart, so crowding changes them. A rate is the constant times each reactant's coverage, and a landing's is for one site at its dose's pressure. The bonds and the prefactor are rev-vdW-DF2's, and the prefactor goes with the electronic barrier at 300 °C. The lists of fastest steps rank only scissions, chosen transfers and desorption, and not additions or most other reverse steps, which may be faster.", "cycle": {"simulation": "rev-vdW-DF2's at 400 °C", "outcome": "no growth of NiAl, with solid C favoured", "route": "A closed route for one unit of film, which doesn't run at any useful rate. It's pieced together from the commonest steps in any of that simulation's cycles, with a preference for taking up a co-reactant and for ordinary by-products. On balance this route takes up no H2.", "net": {"reaction": "Ni(PF3)4(g) + 2 Al(CH3)2Cl(g) → NiAl(s) + Al(CH3)Cl2(g) + 4 PF3(g) + 3/2 C2H4(g) + 3/2 H2(g)", "electronic energy, and free energy at 200, 300 and 400 °C with each gas at 1 bar, in eV": {"rev-vdW-DF2": [2.3, -1.38, -2.05, -2.7], "r²SCAN+rVV10": [3.24, -0.45, -1.11, -1.77], "optB88-vdW": [2.42, -1.27, -1.93, -2.58], "RPBE": [1.9, -1.79, -2.45, -3.11]}, "agreement": "The functionals agree on the sign at 300 °C, where they differ by up to 1.34 eV, or 71% of its mean size.", "by_other_methods": {"about": "Enthalpy at 298 K, partly from measurement. The gases and the solid's free atoms are in each method, in Gaussians, with rev-vdW-DF2's vibrations. The atoms condense by their elements' measured enthalpies of sublimation (CRC Handbook, 2000), and a compound forms from its elements in rev-vdW-DF2. It has no spin–orbit coupling, whose lowering of a heavy atom would put deposition further downhill. No rate or simulation uses it. Against the tabulated enthalpies of 12 reductions of gaseous halides and oxides by H₂, the mean absolute error was 0.46 eV (20% of the mean size) in ωB97M-V, 0.55 (23%) in ωB97M(2) and 0.35 (15%) in CCSD(T). So ωB97M-V missed our pass mark (0.5 eV and 15%). On the 26 reactions by which the slabs' methods were checked, the mean absolute error was 0.72 eV (21% of the mean size) in ωB97M-V, 0.85 (25%) in ωB97M(2) and 0.32 (9.4%) in CCSD(T). On the 3 that burn ligands, the mean absolute error was 1.68 eV (2.7% of the mean size) in ωB97M-V, 1.68 (2.7%) in ωB97M(2) and 0.32 (2.1%) in CCSD(T) (on the 1 that gave a value). No scored case had Rh or Ir. The double hybrid ωB97M(2) can break down on Ni and Co complexes: it gives 4.0 eV for Ni(CO)4 → Ni + 4 CO, over twice CCSD(T)'s 1.9. No scored case had Co.", "enthalpy_at_25_°C_eV": {"CCSD(T)": 2.12, "ωB97M-V": 1.49, "ωB97M(2)": 4.17}}}, "doses": [{"dose": "Ni(PF3)4", "sum": "Ni(PF3)4(g) + Al* → NiAl(s) + 4 PF3(g)", "steps": [{"step": "Ni(PF3)4(g) → Ni(PF3)4*", "rev-vdW-DF2": [-0.45, 0.0, 3.6, 3.1, 2.7], "r²SCAN+rVV10": [-0.52, 0.0, 3.6, 3.6, 3.3], "optB88-vdW": [-0.63, 0.0, 3.6, 3.6, 3.5], "RPBE": [0.18, 0.18, -3.0, -2.4, -2.0]}, {"step": "Ni(PF3)4* → Ni(PF3)3* + PF3*", "rev-vdW-DF2": [-1.19, 1.29, 0.2, 2.5, 4.2], "r²SCAN+rVV10": [-1.48, 1.52, -2.3, 0.5, 2.5], "optB88-vdW": [-1.08, 1.2, 1.1, 3.3, 4.9], "RPBE": [-0.23, 1.47, -1.8, 1.0, 2.9], "bonds_at_the_saddle": "Ni–P 3.19 Å", "log10_prefactor": 13.9}, {"step": "Ni(PF3)3* → Ni(PF3)2* + PF3*", "rev-vdW-DF2": [-0.34, 0.22, 10.2, 10.6, 10.9], "r²SCAN+rVV10": [-0.39, 0.21, 10.2, 10.6, 10.9], "optB88-vdW": [-0.29, 0.2, 10.3, 10.7, 11.0], "RPBE": [-0.38, 0.23, 10.1, 10.5, 10.8], "bonds_at_the_saddle": "Ni–P 3.38 Å", "log10_prefactor": 12.5}, {"step": "Ni(PF3)2* → Ni(PF3)* + PF3*", "rev-vdW-DF2": [0.34, 0.54, 6.8, 7.8, 8.5], "r²SCAN+rVV10": [0.35, 0.54, 6.8, 7.8, 8.5], "optB88-vdW": [0.37, 0.54, 6.8, 7.8, 8.5], "RPBE": [0.26, 0.56, 6.5, 7.6, 8.3], "bonds_at_the_saddle": "Ni–P 2.59 Å", "log10_prefactor": 12.5}, {"step": "Ni(PF3)* → Ni* + PF3*", "rev-vdW-DF2": [0.37, 0.79, 3.9, 5.4, 6.4], "r²SCAN+rVV10": [0.33, 0.71, 4.8, 6.1, 7.0], "optB88-vdW": [0.4, 0.85, 3.3, 4.9, 5.9], "RPBE": [0.5, 1.04, 1.3, 3.2, 4.5], "bonds_at_the_saddle": "Ni–F 2.41 Å", "log10_prefactor": 12.3}, {"step": "PF3* → PF3(g)", "times": "4", "rev-vdW-DF2": [1.03, 1.03, 6.4, 8.1, 9.3], "r²SCAN+rVV10": [1.39, 1.39, 2.6, 5.0, 6.6], "optB88-vdW": [1.01, 1.01, 6.6, 8.3, 9.4], "RPBE": [0.5, 0.5, 12.1, 12.8, 13.1], "log10_prefactor": 17.2}, {"step": "Ni* → Ni(s)", "reaction_energy_eV": {"rev-vdW-DF2": -0.96, "r²SCAN+rVV10": -1.2, "optB88-vdW": -0.92, "RPBE": -0.87}}, {"step": "Ni(s) + Al* → NiAl(s)", "reaction_energy_eV": {"rev-vdW-DF2": -1.5, "r²SCAN+rVV10": -1.62, "optB88-vdW": -1.43, "RPBE": -1.6}}]}, {"dose": "Al(CH3)2Cl", "sum": "1/2 NiAl3(s) + 2 Al(CH3)2Cl(g) → 1/2 NiAl(s) + Al(CH3)Cl2(g) + 2 Al(CH3)* + 3/2 H2(g) + 1/2 C2*", "steps": [{"step": "Al(CH3)2Cl(g) → Al(CH3)2Cl*", "times": "2", "rev-vdW-DF2": [-1.16, 0.0, 4.7, 4.9, 4.8], "r²SCAN+rVV10": [-1.28, 0.0, 4.0, 4.8, 4.8], "optB88-vdW": [-1.21, 0.0, 4.5, 4.9, 4.8], "RPBE": [-0.26, 0.0, 2.6, 2.4, 2.2]}, {"step": "Al(CH3)2Cl* → Al(CH3)2* + Cl*", "rev-vdW-DF2": [0.18, 0.21, 10.9, 11.3, 11.5], "r²SCAN+rVV10": [0.05, 0.13, 11.8, 12.0, 12.1], "optB88-vdW": [0.27, 0.27, 10.3, 10.8, 11.1], "RPBE": [0.25, 0.31, 9.8, 10.4, 10.8], "bonds_at_the_saddle": "Al–Cl 3.52 Å", "log10_prefactor": 13.1}, {"step": "Al(CH3)2Cl* → Al(CH3)Cl* + CH3*", "rev-vdW-DF2": [0.03, 0.27, 9.7, 10.2, 10.6], "r²SCAN+rVV10": [-0.17, 0.26, 9.8, 10.3, 10.6], "optB88-vdW": [0.18, 0.29, 9.5, 10.0, 10.4], "RPBE": [0.16, 0.32, 9.2, 9.8, 10.2], "bonds_at_the_saddle": "Al–C 2.88 Å", "log10_prefactor": 12.6}, {"step": "Al(CH3)2* → Al(CH3)* + CH3*", "rev-vdW-DF2": [0.25, 0.42, 7.2, 8.0, 8.5], "r²SCAN+rVV10": [0.08, 0.36, 7.8, 8.5, 8.9], "optB88-vdW": [0.37, 0.45, 6.8, 7.7, 8.2], "RPBE": [0.39, 0.56, 5.7, 6.7, 7.4], "bonds_at_the_saddle": "Al–C 3.01 Å", "log10_prefactor": 11.7}, {"step": "Al(CH3)Cl* + Cl* → Al(CH3)Cl2*", "rev-vdW-DF2": [-0.27, 0.1, 11.2, 11.4, 11.6], "r²SCAN+rVV10": [-0.16, 0.18, 10.4, 10.8, 11.0], "optB88-vdW": [-0.36, 0.08, 11.4, 11.6, 11.7], "RPBE": [-0.37, 0.14, 10.8, 11.0, 11.2], "bonds_at_the_saddle": "Al–Cl 2.62 Å", "log10_prefactor": 12.3}, {"step": "Al(CH3)Cl2* → Al(CH3)Cl2(g)", "rev-vdW-DF2": [1.54, 1.54, 1.4, 4.1, 6.0], "r²SCAN+rVV10": [1.68, 1.68, -0.1, 2.9, 4.9], "optB88-vdW": [1.58, 1.58, 1.0, 3.7, 5.6], "RPBE": [0.63, 0.63, 11.2, 12.1, 12.8], "log10_prefactor": 17.6}, {"step": "1/2 NiAl3(s) → 1/2 NiAl(s) + Al*", "reaction_energy_eV": {"rev-vdW-DF2": 0.36, "r²SCAN+rVV10": 0.42, "optB88-vdW": 0.33, "RPBE": 0.49}}, {"step": "Al* + CH3* → Al(CH3)*", "rev-vdW-DF2": [-1.26, 0.21, 10.9, 11.3, 11.6], "r²SCAN+rVV10": [-1.33, 0.36, 9.3, 10.0, 10.5], "optB88-vdW": [-1.33, 0.13, 11.7, 12.0, 12.1], "RPBE": [-1.63, 0.18, 11.2, 11.5, 11.8], "bonds_at_the_saddle": "Al–C 3.02 Å", "log10_prefactor": 13.1}, {"step": "CH3* → CH2* + H*", "rev-vdW-DF2": [0.4, 0.87, 5.1, 6.5, 7.5], "r²SCAN+rVV10": [0.36, 0.89, 5.0, 6.4, 7.5], "optB88-vdW": [0.43, 0.92, 4.6, 6.1, 7.2], "RPBE": [0.53, 0.96, 4.2, 5.8, 6.9], "bonds_at_the_saddle": "C–H 1.88 Å", "log10_prefactor": 14.2}, {"step": "CH2* → CH* + H*", "rev-vdW-DF2": [-0.35, 0.29, 10.6, 11.1, 11.4], "r²SCAN+rVV10": [-0.42, 0.27, 10.8, 11.2, 11.5], "optB88-vdW": [-0.31, 0.34, 10.1, 10.6, 11.0], "RPBE": [-0.32, 0.3, 10.5, 11.0, 11.3], "bonds_at_the_saddle": "C–H 1.61 Å", "log10_prefactor": 13.6}, {"step": "CH* → C* + H*", "times": "1/2", "rev-vdW-DF2": [0.27, 1.14, 2.3, 4.2, 5.6], "r²SCAN+rVV10": [0.14, 1.1, 2.8, 4.7, 6.0], "optB88-vdW": [0.32, 1.2, 1.7, 3.8, 5.2], "RPBE": [0.41, 1.28, 0.9, 3.1, 4.6], "bonds_at_the_saddle": "C–H 1.72 Å", "log10_prefactor": 14.3}, {"step": "CH* + C* → CHC*", "times": "1/2", "rev-vdW-DF2": [-0.31, 1.16, 0.8, 2.9, 4.4], "r²SCAN+rVV10": [-0.29, 1.27, -0.4, 2.0, 3.7], "optB88-vdW": [-0.31, 1.13, 1.1, 3.2, 4.7], "RPBE": [-0.33, 1.18, 0.6, 2.8, 4.3], "bonds_at_the_saddle": "C–C 2.28 Å", "log10_prefactor": 13.1}, {"step": "CHC* → C2* + H*", "times": "1/2", "rev-vdW-DF2": [0.31, 1.29, 0.7, 2.9, 4.4], "r²SCAN+rVV10": [0.23, 1.29, 0.6, 2.8, 4.4], "optB88-vdW": [0.3, 1.3, 0.5, 2.7, 4.3], "RPBE": [0.36, 1.33, 0.2, 2.5, 4.1], "bonds_at_the_saddle": "C–H 1.44 Å", "log10_prefactor": 14.2}, {"step": "2 H* → H2*", "times": "3/2", "note": "Its top is the highest of several saddles.", "rev-vdW-DF2": [0.57, 0.78, 5.4, 6.9, 7.9], "r²SCAN+rVV10": [0.86, 0.87, 4.4, 6.1, 7.3], "optB88-vdW": [0.44, 0.78, 5.5, 7.0, 8.0], "RPBE": [0.36, 0.74, 5.8, 7.3, 8.3], "bonds_at_the_saddle": "H–H 1.26 Å", "log10_prefactor": 13.8}, {"step": "H2* → H2(g)", "times": "3/2", "rev-vdW-DF2": [0.04, 0.04, 11.8, 11.7, 11.6], "r²SCAN+rVV10": [0.04, 0.04, 11.8, 11.7, 11.6], "optB88-vdW": [0.05, 0.05, 11.6, 11.6, 11.5], "RPBE": [-0.01, 0.0, 12.3, 12.1, 11.9], "log10_prefactor": 12.0}]}, {"dose": "H2", "sum": "1/2 NiAl(s) + 2 Al(CH3)* + 1/2 C2* → 1/2 NiAl3(s) + Al* + 3/2 C2H4(g)", "steps": [{"step": "Al(CH3)* → Al* + CH3*", "times": "2", "rev-vdW-DF2": [1.26, 1.47, -3.4, -0.7, 1.2], "r²SCAN+rVV10": [1.33, 1.69, -5.6, -2.5, -0.4], "optB88-vdW": [1.33, 1.47, -3.3, -0.6, 1.3], "RPBE": [1.63, 1.81, -6.9, -3.6, -1.3], "bonds_at_the_saddle": "Al–C 3.02 Å", "log10_prefactor": 12.3}, {"step": "CH3* → CH2* + H*", "times": "2", "values": "as above"}, {"step": "CH2* → CH* + H*", "times": "2", "values": "as above"}, {"step": "C2* + H* → CHC*", "times": "1/2", "rev-vdW-DF2": [-0.31, 0.98, 2.7, 4.6, 5.8], "r²SCAN+rVV10": [-0.23, 1.06, 1.9, 3.9, 5.2], "optB88-vdW": [-0.3, 1.0, 2.6, 4.4, 5.7], "RPBE": [-0.36, 0.97, 2.9, 4.7, 6.0], "bonds_at_the_saddle": "C–H 1.44 Å", "log10_prefactor": 13.2}, {"step": "CHC* + H* → CH2C*", "times": "1/2", "rev-vdW-DF2": [-0.18, 0.72, 5.2, 6.6, 7.5], "r²SCAN+rVV10": [-0.01, 0.81, 4.2, 5.7, 6.8], "optB88-vdW": [-0.21, 0.72, 5.2, 6.5, 7.5], "RPBE": [-0.39, 0.72, 5.2, 6.5, 7.5], "bonds_at_the_saddle": "C–H 1.54 Å", "log10_prefactor": 12.9}, {"step": "CH2C* + H* → CH2CH*", "times": "1/2", "rev-vdW-DF2": [0.03, 0.54, 7.0, 8.0, 8.8], "r²SCAN+rVV10": [0.11, 0.61, 6.2, 7.4, 8.3], "optB88-vdW": [-0.03, 0.52, 7.1, 8.2, 8.9], "RPBE": [0.03, 0.58, 6.6, 7.7, 8.5], "bonds_at_the_saddle": "C–H 1.77 Å", "log10_prefactor": 12.8}, {"step": "2 CH* → C2H2*", "rev-vdW-DF2": [-0.52, 0.97, 2.6, 4.4, 5.7], "r²SCAN+rVV10": [-0.52, 1.05, 1.7, 3.7, 5.1], "optB88-vdW": [-0.5, 0.96, 2.7, 4.5, 5.8], "RPBE": [-0.55, 0.98, 2.5, 4.3, 5.6], "bonds_at_the_saddle": "C–C 2.20 Å", "log10_prefactor": 13.0}, {"step": "C2H2* + H* → CH2CH*", "rev-vdW-DF2": [0.33, 0.87, 3.7, 5.3, 6.5], "r²SCAN+rVV10": [0.47, 0.97, 2.7, 4.5, 5.8], "optB88-vdW": [0.28, 0.87, 3.7, 5.3, 6.5], "RPBE": [0.27, 0.92, 3.2, 4.9, 6.2], "bonds_at_the_saddle": "C–H 1.66 Å", "log10_prefactor": 13.0}, {"step": "CH2CH* + H* → C2H4*", "times": "3/2", "rev-vdW-DF2": [-0.21, 0.69, 5.7, 7.0, 7.9], "r²SCAN+rVV10": [-0.06, 0.75, 5.1, 6.5, 7.5], "optB88-vdW": [-0.27, 0.74, 5.1, 6.5, 7.5], "RPBE": [-0.46, 0.63, 6.3, 7.5, 8.4], "bonds_at_the_saddle": "C–H 1.80 Å", "log10_prefactor": 13.1}, {"step": "C2H4* → C2H4(g)", "times": "3/2", "rev-vdW-DF2": [0.49, 0.49, 11.4, 12.1, 12.6], "r²SCAN+rVV10": [0.65, 0.65, 9.7, 10.7, 11.4], "optB88-vdW": [0.44, 0.44, 12.0, 12.6, 13.0], "RPBE": [-0.11, 0.0, 13.0, 13.1, 13.1], "log10_prefactor": 16.5}, {"step": "1/2 NiAl(s) + Al* → 1/2 NiAl3(s)", "reaction_energy_eV": {"rev-vdW-DF2": -0.36, "r²SCAN+rVV10": -0.42, "optB88-vdW": -0.33, "RPBE": -0.49}}]}]}, "competing_reactions": {"fastest_steps_of_each_reactant_and_ligand": {"Ni(PF3)4*": [{"step": "Ni(PF3)4* → Ni(PF3)4(g)", "rev-vdW-DF2": [0.45, 0.45, 12.9, 13.1, 13.1], "r²SCAN+rVV10": [0.52, 0.52, 12.1, 12.9, 13.1], "optB88-vdW": [0.63, 0.63, 10.9, 11.9, 12.6], "RPBE": [-0.18, 0.0, 13.0, 13.1, 13.1], "log10_prefactor": 17.0}, {"step": "Ni(PF3)4* → Ni(PF3)3* + PF3*", "values": "as above"}], "Al(CH3)2Cl*": [{"step": "Al(CH3)2Cl* → Al(CH3)2* + Cl*", "values": "as above"}, {"step": "Al(CH3)2Cl* → Al(CH3)Cl* + CH3*", "values": "as above"}, {"step": "Al(CH3)2Cl* → Al(CH3)2Cl(g)", "rev-vdW-DF2": [1.16, 1.16, 5.7, 7.7, 9.0], "r²SCAN+rVV10": [1.28, 1.28, 4.4, 6.6, 8.1], "optB88-vdW": [1.21, 1.21, 5.1, 7.2, 8.6], "RPBE": [0.26, 0.26, 13.0, 13.1, 13.1], "log10_prefactor": 17.9}], "H2*": [{"step": "H2* → H2(g)", "values": "as above"}, {"step": "H2* → 2 H*", "note": "Its top is the highest of several saddles.", "rev-vdW-DF2": [-0.57, 0.21, 8.8, 9.0, 9.2], "r²SCAN+rVV10": [-0.86, 0.01, 10.9, 10.8, 10.7], "optB88-vdW": [-0.44, 0.33, 7.5, 8.0, 8.3], "RPBE": [-0.36, 0.38, 6.9, 7.5, 7.9], "bonds_at_the_saddle": "H–H 1.26 Å", "log10_prefactor": 10.9}], "PF3*": [{"step": "PF3* → PF3(g)", "values": "as above"}, {"step": "PF3* → PF2* + F*", "rev-vdW-DF2": [-0.15, 0.68, 6.3, 7.6, 8.4], "r²SCAN+rVV10": [-0.08, 0.84, 4.6, 6.2, 7.2], "optB88-vdW": [-0.19, 0.62, 6.9, 8.1, 8.8], "RPBE": [-0.08, 0.8, 5.1, 6.5, 7.5], "bonds_at_the_saddle": "P–F 2.39 Å", "log10_prefactor": 13.5}], "CH3*": [{"step": "CH3* → CH2* + H*", "values": "as above"}, {"step": "CH3* → CH3(g)", "rev-vdW-DF2": [1.69, 1.69, -0.5, 2.4, 4.4], "r²SCAN+rVV10": [1.69, 1.69, -0.6, 2.4, 4.4], "optB88-vdW": [1.59, 1.59, 0.5, 3.3, 5.2], "RPBE": [1.12, 1.12, 5.5, 7.4, 8.7], "log10_prefactor": 17.2}]}, "the_precursor_alone": {"about": "One dose and purge of the precursor on the clean face at 400 °C, in rev-vdW-DF2's simulation.", "gases_given_off_less_taken_up_per_nm2": {}, "left_on_each_nm2": {}}, "by_thermodynamics": {"about": "Each reactant's most favourable overall reaction by itself or with the film, whatever its rate, among the calculated solids and this network's gases, by rev-vdW-DF2's free energy at 300 °C.", "Ni(PF3)4": {"reaction": "5 NiAl(s) + Ni(PF3)4(g) → 4 AlF3(s) + 3 Ni2P(s) + AlP(s)", "electronic energy, and free energy at 200, 300 and 400 °C with each gas at 1 bar, in eV": {"rev-vdW-DF2": [-18.67, -17.05, -16.72, -16.39], "r²SCAN+rVV10": [-20.41, -18.78, -18.45, -18.12], "optB88-vdW": [-20.08, -18.45, -18.12, -17.79], "RPBE": [-14.41, -12.79, -12.46, -12.13]}, "agreement": "The functionals agree on the sign at 300 °C, where they differ by up to 5.99 eV, or 36% of its mean size."}, "Al(CH3)2Cl": {"reaction": "4/3 NiAl(s) + Al(CH3)2Cl(g) → 2/3 Ni2Al3(s) + 1/3 AlCl3(s) + 1/2 C(s) + 3/2 CH4(g)", "electronic energy, and free energy at 200, 300 and 400 °C with each gas at 1 bar, in eV": {"rev-vdW-DF2": [-1.4, -1.21, -1.17, -1.13], "r²SCAN+rVV10": [-1.47, -1.28, -1.24, -1.2], "optB88-vdW": [-1.41, -1.22, -1.18, -1.15], "RPBE": [-0.9, -0.7, -0.67, -0.63]}, "agreement": "The functionals agree on the sign at 300 °C, where they differ by up to 0.57 eV, or 54% of its mean size."}, "H2": "none"}, "decomposition_in_the_gas": {"method": "Single points in Gaussian bases in our DFT code, on PBE0-D3(BJ) structures, for the single steps that a search with the learned potential OrbMol-v2 found likeliest. Saddles have transition-state theory's rates, and bonds that break without one a ceiling, from rejoining at every collision. The rates are for 10 Pa of the vapour in 100 Pa of N2, and are forward ones alone, so less is lost where the products rejoin. Surfaces, chains and routes of several steps aren't counted, and can be far faster. Against 5 measured rates of silanes' and aluminium alkyls' eliminations at high pressure, the rates were off by a mean factor of 18.1 in ωB97M-V, 19.8 in PBE0-D3(BJ) and 86.0 in r²SCAN-D4. As free-energy barriers, in ωB97M-V, 8 differences between them of over 0.2 eV (0.68 on average) were 29% off, and 100% had the right sign. So ωB97M-V missed our pass mark (tenfold, with differences under 50% off and 85% right in sign). No transition metal's rate was checked, nor the slowing at low pressure. These rates aren't in the simulation.", "Ni(PF3)4": {"fastest_at_400_°C": "Ni(PF3)4 → Ni(PF3)3 + PF3", "log10 of a ceiling on the calculated channels' forward rate per second at 200, 300 and 400 °C": {"ωB97M-V": [4.4, 6.3, 6.7], "PBE0-D3(BJ)": [3.4, 6.0, 6.6], "r²SCAN-D4": [0.8, 4.1, 6.1], "ωB97M(2)": [-0.8, 2.8, 5.3], "CCSD(T)": [2.4, 5.4, 6.5]}}, "Al(CH3)2Cl": {"fastest_at_400_°C": "Al(CH3)2Cl → Al(CH3)Cl + CH3", "doubts": ["Some of these results are doubtful; see the notes after them."], "log10 of a ceiling on the calculated channels' forward rate per second at 200, 300 and 400 °C": {"ωB97M-V": [-21.8, -14.8, -9.9], "PBE0-D3(BJ)": [-19.4, -12.7, -8.2], "r²SCAN-D4": [-18.0, -11.5, -7.2], "ωB97M(2)": [-21.3, -14.4, -9.6], "CCSD(T)": [-20.6, -13.8, -9.1]}, "notes_on_the_results": {"doubts": ["The splitting of Al2(CH3)4Cl2 isn't counted as decomposition. In ωB97M-V, 0.942% of the formula units in 10 Pa are single Al(CH3)2Cl at 100 °C, and 100% at 400 °C. The total lacks their reactions with each other, and the oligomers' own channels."]}}, "H2": {"fastest_at_400_°C": "H2 → 2 H", "log10 of a ceiling on the calculated channels' forward rate per second at 200, 300 and 400 °C": {"ωB97M-V": [-39.8, -31.6, -25.8], "PBE0-D3(BJ)": [-38.0, -30.1, -24.5], "r²SCAN-D4": [-39.4, -31.3, -25.6], "ωB97M(2)": [-39.8, -31.6, -25.8], "CCSD(T)": [-40.2, -31.9, -26.1]}}}}, "simulated_growth": {"about": "Simulated every 25 °C. Growth is the metal's atoms a nm² in the last cycle, and counts from 0.15. It's unlimited, as in chemical vapour deposition, if it's over 30 or if a dose of the precursor by itself still deposits over a quarter as much after 200 to 1,900 s of it, on the shared steps, which lack any traps or routes that this cycle's add. That deposit may then still be changing, by tenfold or more. What one reactant deposits otherwise is named at about that share, and etching is a net loss of the metal. Such rates assume an endless supply of gas. Self-limited growth needn't be saturated, since the cycle may clear the residues that stop a reactant by itself. A window is where growth is self-limited, the metal's share of the deposit is within 9 at.% of the film's, the precursor doesn't go on depositing with its residues, and no foreign solid is named. One is named only if it's favoured at the end of every dose (in unlimited growth, of the precursor's), among the elements and the incomplete set of compounds, nearly all binary, that were calculated. The face also has to hold over one atom a nm² of each of its foreign elements, even if only in whole ligands, so a solid may be favoured within a window too. Of several, the one that gains most for each of its atoms is named, though another may be more stable. All four functionals put every checked deposition from a halide, a carbonyl or RuO4 too far uphill, by about half of its enthalpy's mean size, so a lack of growth, or etching, may be false even where they agree.", "rev-vdW-DF2": {"outcomes": {"50 to 225 °C": "no growth of NiAl, with solid C favoured", "250 °C": "the cycles deposit an excess of the co-reactant's metal, with solid C favoured", "275 to 450 °C": "no growth of NiAl, with solid C favoured", "475 to 500 °C": "no growth of NiAl", "525 to 650 °C": "no growth of NiAl; a dose converts or removes nearly all of the main solid within reach, so the amounts may depend on that assumed depth"}, "°C": [100, 150, 200, 250, 300, 350, 400], "Ni in a cycle": [0, 0, 0, 0, 0, 0, 0], "Al in a cycle": [0.014, 0.0055, 0.2, 1.2, 0.44, 0.054, 0], "Ni from the precursor alone": [0, 0, 0, 0, 0, 0, 0], "still_changing_in_the_last_cycle": "175 °C", "at_400_°C_where_the_cycles_give_no_growth": {"left_on_each_nm2": {"Al*": 13, "Al(CH3)*": 3.1, "C2*": 0.74, "C*": 0.35}, "most_limiting_step": "Ni(PF3)4* → Ni(PF3)3* + PF3*, in the dose and purge of Ni(PF3)4. Its barrier on the bare face is 1.29 eV. Made ten times faster both ways, it raises the growth a few cycles later from 2.8e-06 to 2.9e-05, the most of 57 tried that pile up no residue. Over the last 20 of 200 more cycles the mean growth is 2.9e-05 with that haste, and 2.9e-06 without."}}, "r²SCAN+rVV10": {"outcomes": {"50 to 125 °C": "no growth of NiAl, with solid C favoured", "150 to 250 °C": "no growth of NiAl, with solid Al4C3 favoured", "275 °C": "the cycles deposit an excess of the co-reactant's metal, with solid Al4C3 favoured", "300 °C": "the cycles deposit an excess of the co-reactant's metal, with solid C favoured", "325 to 450 °C": "the cycles deposit an excess of the co-reactant's metal, with solid C favoured; the co-reactant by itself, from the clean face, goes on depositing its own metal", "475 to 525 °C": "the cycles deposit an excess of the co-reactant's metal, with solid C favoured", "550 to 650 °C": "the cycles deposit an excess of the co-reactant's metal"}, "°C": [100, 150, 200, 250, 300, 350, 400], "Ni in a cycle": [0, 0, 0, 0, 0, 0, 0], "Al in a cycle": [0, 0.013, 0.066, 0.72, 3.0, 4.3, 12], "Ni from the precursor alone": [0, 0, 0, 0, 0, 0, 0], "atoms from Al(CH3)2Cl alone, in one dose after a long exposure of the clean face": [0, 0, 0.0064, 0.014, 0.09, 1.2, 9.1], "still_changing_in_the_last_cycle": "125 to 150 and 200 °C", "at_250_°C_where_the_cycles_give_no_growth": {"left_on_each_nm2": {"Al*": 13, "AlCl*": 6.0, "Al(CH3)*": 2.0, "C*": 0.29}}}, "optB88-vdW": {"outcomes": {"50 to 475 °C": "no growth of NiAl, with solid C favoured", "500 to 525 °C": "no growth of NiAl", "550 to 575 °C": "no growth of NiAl; a dose converts or removes nearly all of the main solid within reach, so the amounts may depend on that assumed depth", "600 °C": "no growth of NiAl", "625 to 650 °C": "no growth of NiAl, with solid AlP favoured; a dose converts or removes nearly all of the main solid within reach, so the amounts may depend on that assumed depth"}, "°C": [100, 150, 200, 250, 300, 350, 400], "Ni in a cycle": [0, 0, 0, 0, 0, 0, 0], "Al in a cycle": [0, 0, 0, 0, 0, 0, 0], "Ni from the precursor alone": [0, 0, 0, 0, 0, 0, 0], "still_changing_in_the_last_cycle": "150, 225 and 625 to 650 °C", "at_400_°C_where_the_cycles_give_no_growth": {"left_on_each_nm2": {"Al*": 13, "Al(CH3)*": 5.5, "P*": 0.14, "C*": 0.13}, "most_limiting_step": "None was confirmed. Making Ni(PF3)4* → Ni(PF3)3* + PF3* ten times faster both ways raises the growth a few cycles later from 0.0017 to 0.017, the most of 48 tried that pile up no residue, but that gain fades. Over the last 20 of 200 more cycles the mean growth is 0.0029 with that haste, and 0.0015 without. No other step was followed so long."}}, "RPBE": {"outcomes": {"50 to 125 °C": "no growth of NiAl", "150 to 375 °C": "no growth of NiAl, with solid C favoured", "400 to 650 °C": "no growth of NiAl"}, "°C": [100, 150, 200, 250, 300, 350, 400], "Ni in a cycle": [0, 0, 0, 0, 0, 0, 0], "Al in a cycle": [0, 0, 0.0064, 0, 0, 0, 0], "Ni from the precursor alone": [0, 0, 0, 0, 0, 0, 0], "still_changing_in_the_last_cycle": "225 °C", "at_400_°C_where_the_cycles_give_no_growth": {"left_on_each_nm2": {"Al*": 6.6, "Al(CH3)*": 0.98}, "most_limiting_step": "Al(CH3)Cl2* → Al(CH3)Cl2(g), in the dose and purge of Al(CH3)2Cl. Its barrier on the bare face is 0.63 eV. Made ten times faster both ways, it raises the growth a few cycles later from 1.1e-07 to 3.4e-07, the most of 54 tried that pile up no residue. Over the last 20 of 200 more cycles the mean growth is 3e-08 with that haste, and -1.5e-08 without."}}, "rev-vdW-DF2, if every adsorbate crowds every other": {"50 to 325 °C": "no growth of NiAl, with solid C favoured", "350 to 650 °C": "no growth of NiAl"}, "rev-vdW-DF2, if a metal atom can join or leave the film with one halogen, as at a kink": {"50 to 225 °C": "no growth of NiAl, with solid C favoured", "250 °C": "the cycles deposit an excess of the co-reactant's metal, with solid C favoured", "275 to 450 °C": "no growth of NiAl, with solid C favoured", "475 to 500 °C": "no growth of NiAl", "525 to 650 °C": "no growth of NiAl; a dose converts or removes nearly all of the main solid within reach, so the amounts may depend on that assumed depth"}}, "one_simulated_cycle": {"about": "Cycle 100 of rev-vdW-DF2's simulation at 400 °C, on each nm². Only the largest amounts are given.", "doses": [{"dose": "Ni(PF3)4", "gases_given_off_less_taken_up": {"H2(g)": 1.4}, "left_after_its_purge": {"Al*": 13, "Al(CH3)*": 2.1, "C2*": 1.2, "C*": 0.31}, "change_in_solids": {"NiAl3(s)": 0.63, "Ni2Al3(s)": -0.29}}, {"dose": "Al(CH3)2Cl", "gases_given_off_less_taken_up": {"CH3(g)": 28, "Al(CH3)2Cl(g)": -26, "AlCl(g)": 18, "H2(g)": 9.4, "Al(CH3)Cl2(g)": 3.6, "AlH(CH3)2(g)": 3.2, "Al(CH3)3(g)": 0.89}, "left_after_its_purge": {"Al*": 13, "Al(CH3)*": 6.4, "C2*": 4.8}, "change_in_solids": {"NiAl3(s)": -2.8, "Ni2Al3(s)": 1.3, "Al(s)": -0.059, "Ni3Al4(s)": 0.05}}, {"dose": "H2", "gases_given_off_less_taken_up": {"C2H2(g)": 5.2, "H2(g)": -1.0, "C2H4(g)": 0.23, "CH4(g)": 0.12, "CH3(g)": 0.0095}, "left_after_its_purge": {"Al*": 13, "Al(CH3)*": 3.1, "C2*": 0.74, "C*": 0.35}, "change_in_solids": {"NiAl3(s)": 2.1, "Ni2Al3(s)": -1.0, "Al(s)": 0.04, "Ni3Al4(s)": -0.033}}]}, "simulated_window_up_to_400_°C": {"rev-vdW-DF2": "none", "r²SCAN+rVV10": "none", "optB88-vdW": "none", "RPBE": "none", "agreement": "No functional has one.", "rev-vdW-DF2, if every adsorbate crowds every other": "none", "rev-vdW-DF2, if a metal atom can join or leave the film with one halogen, as at a kink": "none"}}